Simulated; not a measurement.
{"film": "amorphous Ga₂O₃", "defect": "an oxygen vacancy", "method": "Plane-wave PAW DFT in VASP 6.6.1, with the potentials In_d, Ga_d_GW, Zn, O and H, at 450 eV, in a periodic amorphous cell of about 72 metal atoms, made self-consistent at the one k-point (¼, ¼, ¼). Each run begins with a rough one in PBEsol, which in a charged cell gives a BRMIX warning, as it starts from neutral atoms. Every run is a single point at a structure that r²SCAN relaxed in our DFT code, in a cell that a learned potential had quenched. A defect's structure is a minimum from a search about one site. It needn't be the lowest there, nor its charge the stable one. The cell has one defect for about 100 O, and a uniform background cancels any charge. Its O are matched to the perfect film's by the least movement, which also names any vacant site, and a distance from the defect is from the nearest of that site and its H. r²SCAN and LAK are meta-GGAs, and HSE06 is a screened hybrid. A quadrupole coupling, as NMR sees it, is C_Q = eQV_zz/h, where V_zz is the largest principal value in size of the electric field gradient at the nucleus, with the atoms at rest and no spin. η is that tensor's asymmetry, from 0 to 1, and near 1 the sign of C_Q means little. Q is 2.85783 for ²H, −25.58 for ¹⁷O, 772 for ¹¹⁵In, 107 for ⁷¹Ga and 122 for ⁶⁷Zn, in mb (Pyykkö, Mol. Phys. 116, 1328, 2018), the last good to 8%. The cores are frozen, so their polarisation is left out. The atoms described are any H, any hydroxyl's O, the nearest metal to any H on metal and, where electrons are trapped, the nearby metal or pair of metals whose spheres gain most s electrons in r²SCAN. Beside an H, those must also match the metals that hold the electrons in our DFT code. If that leaves no O or no metal, the most changed one is added, which is that within 4 Å whose 1s level the defect moves most, up or down. In, Ga and Zn count as bonded to O within 2.65, 2.35 and 2.5 Å, and to H within 2.45, 2.2 and 2.25, and H to O within 1.3.", "film's_making": "The film is modelled by 8 cubic, periodic and stoichiometric cells of 180 atoms, with no surface and no hydrogen of their own. A learned potential cooled each from a melt, at 10 K/ps from 1,900 to 700 K, at no pressure. r²SCAN relaxed the cells to zero pressure, though a cube keeps a shear stress of about 1 GPa, and aged them: it put a vacancy (neutral, and +2) or a proton at each O, or a hydride beside each metal atom, relaxed, undid that and relaxed again, and kept any form that was over 0.04 eV lower with no O–O or metal–metal bond. A wider search can still find lower ones. A sputtered or ALD film isn't made so, and its structure may differ.", "known_errors": "Against PySCF's r²SCAN with all electrons in 11 small molecules, the gradients at In, Ga and Zn were on average 10 to 12% too small with the usual potentials, and 2 to 4% with semicore ones, which free the next s and p shells. With either they were about 4% too small at O, and 3% too large at H. In four cells of amorphous InGaZnO₄, semicore potentials raised In's by 10%, Ga's by 9% and Zn's by 4%. No value here is corrected for that. In five defects' cells with the usual potentials, a cutoff of 600 eV or four k-points moved an element's in r²SCAN by under 1% on average. No larger cell was tried, and no second code has repeated a film.", "lab_check": "Against seven measured couplings of Zn, Ga and O in crystalline oxides and hydroxides, r²SCAN's median miss was 20%, which misses our bar of 15%, LAK's 20% and HSE06's 18%. r²SCAN's were 20 to 26% too small at three Ga, 43% at the one Zn, and up to 17% too large at three O. With semicore potentials, which we tried afterwards, its median miss was 18%. We found none at In or H, or in a film.", "series": "Quadrupole couplings: oxygen vacancies in amorphous Ga₂O₃", "cell": {"name": "cell 6, site 112", "atoms_with_no_defect": "Ga72 O108", "side_Å": 12.91, "film's_density_g/cm³": 5.26}, "charge": "0", "metals_about_the_vacant_site_in_the_perfect_film": "Ga3", "atoms_within_4_Å_of_the_defect_or_described_below,_by_their_numbers_in_this_cell,_xyz_in_Å": "the vacant site: 0.00 0.00 0.00; Ga 4: -0.56 0.38 1.19; Ga 10: -0.85 -0.74 -1.06; Ga 16: 1.78 -1.43 -0.11; O 84: 0.63 -2.01 -1.35; O 128: -0.01 0.10 -2.62; O 129: 1.90 -1.04 1.65; O 177: 0.67 1.29 2.31; O 104: -2.10 1.48 1.20; O 73: -2.49 0.17 -1.52; O 109: -1.15 -1.00 2.52; O 105: 2.77 -0.32 -1.21; O 91: -1.86 -2.44 -1.02; Ga 33: -3.21 0.59 0.09; Ga 6: 1.82 0.03 -2.79; Ga 20: 2.43 0.66 2.19; O 112: 2.32 2.61 -1.17; O 85: -0.01 2.87 -2.36; O 141: -3.48 -1.12 0.82; O 149: -0.51 3.64 0.86; Ga 24: -0.81 1.59 -3.36; Ga 51: 0.07 -2.21 3.16; Ga 39: -0.58 -3.43 -1.96", "nuclei": [{"nucleus": "¹⁷O of atom 109", "is": "the most changed O within 4 Å", "neighbours_(and_how_many_O_each_metal_has)": "Ga at 1.84 Å (4 O), Ga at 1.91 Å (4 O), Ga at 2.01 Å (3 O)", "from_the_defect_Å": 2.95, "in_the_perfect_film": "Ga at 1.79 Å (4 O), Ga at 1.84 Å (4 O)", "moved_from_there_Å": 0.12, "in_the_perfect_film_in_r²SCAN": {"C_Q_MHz": -5.94, "η": 0.83}, "C_Q_MHz": {"r²SCAN": 6.08, "LAK": 5.7, "HSE06": 6.29}, "η": {"r²SCAN": 0.49, "LAK": 0.51, "HSE06": 0.49}}, {"nucleus": "⁷¹Ga of atom 4", "is": "a metal with a share of the trapped electrons", "neighbours": "O at 1.89, 1.89 and 2.01 Å; nearest metal Ga at 2.53 Å", "from_the_defect_Å": 1.37, "in_the_perfect_film": "O at 1.83, 1.86, 1.86 and 1.92 Å; nearest metal Ga at 2.97 Å", "moved_from_there_Å": 0.9, "s_electrons_gained_in_r²SCAN": 0.13, "in_the_perfect_film_in_r²SCAN": {"C_Q_MHz": 32.6, "η": 0.09}, "C_Q_MHz": {"r²SCAN": -23.9, "LAK": -25.5, "HSE06": -25.0}, "η": {"r²SCAN": 0.92, "LAK": 0.86, "HSE06": 0.9}}, {"nucleus": "⁷¹Ga of atom 10", "is": "a metal with a share of the trapped electrons", "neighbours": "O at 1.93, 1.96, 1.98 and 1.98 Å; nearest metal Ga at 2.53 Å", "from_the_defect_Å": 1.55, "in_the_perfect_film": "O at 1.88, 1.90, 1.93, 1.93 and 1.96 Å; nearest metal Ga at 2.77 Å", "moved_from_there_Å": 0.37, "s_electrons_gained_in_r²SCAN": 0.06, "in_the_perfect_film_in_r²SCAN": {"C_Q_MHz": 19.3, "η": 0.31}, "C_Q_MHz": {"r²SCAN": 7.0, "LAK": 7.8, "HSE06": 7.5}, "η": {"r²SCAN": 0.37, "LAK": 0.09, "HSE06": 0.25}}], "other_atoms_within_4_Å": {"columns": "the atom (and its neighbours), its distance from the defect in Å, C_Q in MHz in the perfect film in r²SCAN, the same here in r²SCAN, LAK and HSE06, and η here in r²SCAN", "rows": ["Ga 16 (4 O, was 5 O) 2.28 -19.7 -28.8 -29.0 -30.3 0.45", "O 84 (Ga3) 2.50 3.78 -4.56 -4.36 -4.68 0.86", "O 128 (Ga3) 2.62 5.36 5.40 5.03 5.63 0.38", "O 129 (Ga2, was Ga3) 2.72 4.15 4.19 4.00 4.31 0.59", "O 177 (Ga3) 2.73 6.76 6.38 6.03 6.54 0.10", "O 104 (Ga3) 2.84 4.95 5.38 5.05 5.60 0.40", "O 73 (Ga3) 2.92 5.75 5.46 5.13 5.63 0.30", "O 105 (Ga3) 3.04 5.39 5.57 5.18 5.80 0.20", "O 91 (Ga3) 3.24 5.62 5.39 4.97 5.61 0.62", "Ga 33 (4 O) 3.27 -12.2 -18.6 -18.6 -19.4 0.97", "Ga 6 (4 O) 3.34 9.1 -7.2 -7.2 -7.5 0.66", "Ga 20 (4 O) 3.34 13.4 11.9 11.9 12.2 0.35", "O 112 (Ga2, was Ga3) 3.68 5.63 -4.93 -4.59 -5.15 0.83", "O 85 (Ga3) 3.72 6.32 6.87 6.51 7.02 0.42", "O 141 (Ga3) 3.75 5.72 4.18 4.02 4.26 0.11", "O 149 (Ga3) 3.78 4.78 4.60 4.36 4.70 0.53", "Ga 24 (4 O) 3.80 -13.8 -17.8 -17.7 -18.3 0.82", "Ga 51 (4 O) 3.86 -30.1 -19.9 -20.0 -20.7 0.14", "Ga 39 (5 O) 3.99 -12.0 -13.7 -13.7 -14.2 0.80"]}, "run_times": ["r²SCAN ground state, with core levels and field gradients, in VASP, 2 runs (179 to 180 atoms): 595 to 647 s each on 16 vCPUs (AMD EPYC).", "LAK ground state, with core levels and field gradients, in VASP (179 atoms): 741 s on 16 vCPUs (Intel Xeon).", "HSE06 ground state, with core levels and field gradients, in VASP (179 atoms): 2,970 s on 16 vCPUs (Intel Xeon)."]}